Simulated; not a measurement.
{"formula": "Y4CoAt5", "space_group": "C2/m", "property": "orbital make-up of the electronic states", "method": {"name": "r²SCAN+rVV10, with Löwdin's projections of the states", "program": "our DFT code", "known_error": "In our tests on 61 crystals, our DFT code and VASP agreed within 0.05 eV on a centre and 1 point on a share nine times in ten, but another choice of orbitals often changes a share by 10 to 60% of itself, and typically moves a centre by 0.1 eV, or by 0.3 for an early metal's d and 0.7 for a metal's p."}, "notes": ["Our DFT code projects the states on free atoms' orbitals, made orthogonal by Löwdin's method, and our own script averages over energy, so counts and shares are approximate.", "A shell's centre is the mean energy of the middle 80% of its filled states, over all its element's atoms, and its marks are the means around their 10% and 90% points. Its count includes its share of the bonds, so a formally empty shell has one too.", "Energies are from the Fermi level, and states are counted down to −12 eV, or −17 for Y 4d and At 6p. A shell may have gaps between its marks, so its centre is a mean and needn't be a level. Weight in a distant band can pull a mark far out, and the centre too.", "Densities of states are of both spins, and are converged to about 5%, except beside narrow peaks and in dips. Those at the Fermi level are averaged over about 0.1 eV, so beside a steep edge they take in its tail.", "The rest of the states lies in shells that aren't named, such as most elements' outer s, or in no orbital, as between the atoms. Most metals' empty p shells aren't projected on, so their neighbours' counts and shares take in part of that weight.", "The d shell of Y is wide enough to take in part of the neighbours' states, so its weight in the filled states and at the Fermi level can be too high.", "These states are calculated without spin–orbit coupling, which would split At 6p.", "The remaining notes are on the crystal's structure and ground state.", "Nearly all the compounds of At from which the hull is built are copies of like elements' compounds, so a missing competing phase is likelier than usual."], "caution": "The crystal's structure or ground state is in some doubt; see the notes after the results.", "values": {"filled_shells": {"Y 4d": {"electrons_per_atom": 2.1, "centre_eV": -2.47, "lower_mark_eV": -6.6, "upper_mark_eV": -0.5}, "Co 3d": {"electrons_per_atom": 7.9, "centre_eV": -1.92, "lower_mark_eV": -2.5, "upper_mark_eV": -1.4}, "At 6p": {"electrons_per_atom": 5.3, "centre_eV": -4.19, "lower_mark_eV": -5.5, "upper_mark_eV": -2.9}}, "states_at_the_fermi_level_per_eV_per_atom": 0.23, "mean_states_per_eV_per_atom_in_ranges_from_the_fermi_level": {"−1.5 to 0 eV": 0.38, "−0.3 to 0 eV": 0.31, "0 to 0.3 eV": 0.56, "0 to 1.5 eV": 0.45}, "shares_at_the_fermi_level_percent": {"Y 4d": 68, "Co 3d": 7, "At 6p": 7, "the rest": 19}, "states_at_the_fermi_level_per_eV_per_atom_of_its_element": {"Y 4d": 0.4, "Co 3d": 0.15, "At 6p": 0.031}}, "structure": {"cell": {"a": 19.521, "b": 4.112, "c": 8.895, "beta": 103.06}, "sites": [["Y", "4i", 0.1384, 0, 0.0695], ["Y", "4i", 0.5, 0, 0.1951], ["Co", "2a", 0, 0, 0], ["At", "2c", 0, 0, 0.5], ["At", "4i", 0.3246, 0, 0.1804], ["At", "4i", 0.3306, 0, 0.6487]], "relaxed_in": "r²SCAN+rVV10", "starting_structure": "a guess, made by putting other elements into another crystal's structure, with its cell estimated from like compounds, by learned potentials and a fit to DFT's volumes"}, "ground_state": {"method": "r²SCAN+rVV10", "program": "our DFT code", "energy_above_hull_meV_per_atom": 2, "magnetic_order": "antiferromagnetic"}, "notes_on_the_results": {"notes": ["Within 1.5 eV of the Fermi level the density of states, per eV and atom and averaged over about 0.1 eV, is highest (1.18) at the lower end of that range. Within 1.5 eV of the Fermi level it is lowest (0.022) at −0.45 eV.", "The remaining notes are on the crystal's structure and ground state.", "r²SCAN puts the magnetic metals Cr, Fe and Co too low in energy beside many of their compounds, so one that has been made can seem unstable, most of all where that element is among its competing phases. Spin–orbit coupling, left out unless a result names it, is strong in At. In our r²SCAN tests it raised four astatides' formation energies by 0.2 eV per At atom, lowered KAtF₄'s by as much, and narrowed the astatides' gaps by up to 0.9 eV.", "Only some starts reach its moments, and DFT often gives such a metal moments that the real one lacks, so this one's may not be real."]}, "run_times": {"this_property": ["Our DFT code, r²SCAN+rVV10 single point with density of states (20 atoms, 80 k-points, 504-point k-mesh for the density of states, spin-polarised): 12 min on 32 vCPUs (Intel Xeon)."]}}